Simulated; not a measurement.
{"formula": "CoSO4", "space_group": "I-4", "property": "effective masses", "method": {"name": "r²SCAN+U without spin–orbit coupling or phonons, as the bare bands' conductivity masses, averaged over each edge's carriers at 300 K", "program": "The DFT code and BoltzTraP2 26.3.1"}, "notes": ["A carrier's mass is the harmonic mean over directions.", "The distance to the next band is the least at one k-point, among the states within 0.1 eV of the edge.", "The moments are held in their order, which a real crystal may have lost at 300 K. Another order, even of nearly the same energy, can halve or double a heavy mass.", "Values are capped at 50 mₑ. A heavier mass is only rough, and the interpolation's noise can make it far too light.", "These masses can depend strongly on the U, and with the same U two codes differed by a quarter in one of our tests. Real carriers in such a crystal may hop as small polarons, which are left out.", "The remaining notes are on the crystal's structure and ground state.", "In our tests on oxides, the gap in r²SCAN with a U missed measured ones by 0.5 eV on average, and was about as often too wide as too narrow.", "r²SCAN+U can choose the wrong magnetic order, or give one to a crystal that really has none."], "caution": "Some of these results are doubtful; see the notes after them.", "structure": {"cell": {"a": 5.012, "c": 7.322}, "sites": [["Co", "2a", 0, 0, 0], ["S", "2c", 0, 0.5, 0.25], ["O", "8g", 0.1457, 0.3041, 0.1363]], "relaxed_in": "r²SCAN+U (U = 2.3 eV on Co)", "starting_structure": "a calculated one from the Alexandria database"}, "values": {"electron_mass_mₑ": 22, "electron_masses_by_direction_mₑ": {"in the ab plane": 15, "along c": "over 50"}, "electron_density_of_states_mass_mₑ": 23, "effective_density_of_conduction_states_at_300_K_per_cm3": 2.9e+21, "distance_to_the_next_conduction_band_of_its_spin_eV": 0.0, "hole_mass_mₑ": 3.8, "hole_masses_by_direction_mₑ": {"in the ab plane": 4.0, "along c": 3.4}, "hole_density_of_states_mass_mₑ": 3.3, "effective_density_of_valence_states_at_300_K_per_cm3": 1.5e+20, "distance_to_the_next_valence_band_of_its_spin_eV": 0.2}, "ground_state": {"method": "r²SCAN+U", "program": "dft", "energy_above_hull_meV_per_atom": 49, "magnetic_order": "antiferromagnetic"}, "notes_on_the_results": {"notes": ["Electrons: 15.3 mₑ in the ab plane and 260 along c, with a harmonic mean of 22.3. Their density-of-states mass, with all bands and valleys, is 23.5 mₑ. At the edge's own wavevector, the next band of its spin lies 0.16 eV higher. Among the states within 0.1 eV of the edge, that vertical distance falls to zero.", "The magnetic cell is twice as large as the crystal's primitive cell. That folds the bands, so the next band can be the same one, brought from another wavevector.", "The remaining notes are on the crystal's structure and ground state.", "The crystal's relaxation moved far from the starting structure.", "The crystal lies 49 meV per atom above another structure of this formula, one from the Materials Project in space group Cmcm."], "on_the_method": {"known_error": "We have no test on magnets or on bands as narrow as its electrons' and holes', whose masses depend strongly on the functional and the U, and whose real carriers often hop as small polarons."}}, "run_times": {"this_property": ["r²SCAN+U single point with band energies, 4 runs (12 atoms, 216 k-points, spin-polarised): from 14 s (bands at 46 k-points) to 32 s (bands at 320 k-points) on 16 vCPUs, summing to 1.7 min.", "BoltzTraP2, band interpolation and Boltzmann transport (12 atoms, 10 bands, 216 irreducible k-points): 5 s on 4 vCPUs (AMD EPYC).", "Together these used 28 vCPU-minutes."]}}